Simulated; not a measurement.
{"formula": "La2Ir3PtSi4", "space_group": "P-4m2", "property": "Mössbauer parameters", "of": {"nucleus": "193Ir"}, "method": {"name": "r²SCAN", "program": "dft", "known_error": "These runs use's own PAW data, which differ from the ground state's."}, "notes": ["Spin–orbit coupling is left out, which can move the gradients at and beside Ir and Pt. In our tests it moved some heavy elements' by next to nothing, and Bi's in Bi₂Se₃ by over half."], "values": {"sites": {"Ir1": {"isomer_shift_mm_per_s": -0.24, "quadrupole_splitting_mm_per_s": -1.19, "Vzz_1e21_V_per_m2": -7.7, "asymmetry": 0, "Vzz_axis": "along c"}, "Ir2": {"isomer_shift_mm_per_s": 1.15, "quadrupole_splitting_mm_per_s": 0.25, "Vzz_1e21_V_per_m2": 1.63, "asymmetry": 0.01, "Vzz_axis": "at right angles to c"}}, "mean_isomer_shift_mm_per_s": 0.69}, "structure": {"cell": {"a": 4.198, "c": 10.072}, "sites": [["La", "2g", 0, 0.5, 0.2596], ["Ir", "1a", 0, 0, 0], ["Ir", "2g", 0, 0.5, 0.6251], ["Pt", "1b", 0.5, 0.5, 0], ["Si", "1c", 0.5, 0.5, 0.5], ["Si", "1d", 0, 0, 0.5], ["Si", "2g", 0, 0.5, 0.8659]], "relaxed_in": "r²SCAN", "starting_structure": "a calculated one from the Alexandria database"}, "ground_state": {"method": "r²SCAN", "program": "dft", "energy_above_hull_meV_per_atom": 64, "magnetic_order": "none"}, "notes_on_the_results": {"notes": ["The parameters are for atoms at rest. Velocities are for the γ ray of 73 keV. The splitting has the sign of eQVzz, for the ground level's tabulated quadrupole moment Q of +751 mb (Stone, IAEA, INDC(NDS)-0833, 2021). A site's number counts its element's sites in the structure's order.", "By Löwdin's projections in the DFT code, Ir1's d orbitals hold 8.07 electrons, and dxy + dx²−y² − (dxz + dyz)/2 − dz² is −0.16, with z along the axis of Vzz; Ir2's d orbitals hold 8.10 electrons, and dxy + dx²−y² − (dxz + dyz)/2 − dz² is +0.02, with z along the axis of Vzz. These counts move charge from anions to cations, so they compare only between sites with like neighbours, and to about 0.03 electron. A positive imbalance makes Vzz more positive, but uneven p orbitals, which aren't counted, often outweigh it.", "The isomer shift is against Ir metal, from the density at the nucleus by a straight line that is fitted to the measured shifts of 7 sites. So few sites make the known error itself unsure, and five of them are complex ions, which we calculated in salts of our own choice."]}, "run_times": {"this_property": ["r²SCAN single point with electric field gradients (10 atoms, 2,250 k-points): 3.2 min on 4 vCPUs (Intel Xeon).", "r²SCAN single point with electric field gradients on a coarser k-mesh as a check (10 atoms, 1,024 k-points): 56 s on 4 vCPUs (Intel Xeon).", "r²SCAN single point (10 atoms, 486 k-points): 33 s on 4 vCPUs (AMD EPYC).", "Together these used 19 vCPU-minutes."]}}